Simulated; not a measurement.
{"formula": "SrPo", "space_group": "Fm-3m", "property": "effective masses", "method": {"name": "r²SCAN+rVV10 without spin–orbit coupling or phonons, as the bare bands' conductivity masses, averaged over each edge's carriers at 300 K", "program": "The DFT code and BoltzTraP2 26.3.1", "known_error": "Without spin–orbit coupling, masses in compounds of Tl, Pb, Bi, Po or At can be far off, and in our tests on two lead chalcogenides were about four times the measured ones or more."}, "notes": ["The distance to the next band is the least at one k-point, among the states within 0.1 eV of the edge.", "Spin–orbit coupling on its heavy atoms can change the masses markedly.", "Spin–orbit coupling splits a degenerate valence top, and in our tests on nine cubic crystals made the holes' density-of-states mass 1.8 times lighter.", "The remaining notes are on the crystal's structure and ground state.", "Rough estimates, from structures that learned potentials relaxed, put some other structures of this formula higher, and DFT didn't calculate them.", "Nearly all the compounds of Po from which the hull is built are copies of like elements' compounds, so a missing competing phase is likelier than usual.", "Without spin–orbit coupling, the gap in r²SCAN+rVV10 of a compound of Pb, Bi or Po can be far wider than the real one, as it is in PbTe and Bi₂Te₃.", "With spin–orbit coupling a gap in r²SCAN+rVV10 is usually too narrow, so it needn't be nearer the real one than the gap without."], "structure": {"cell": {"a": 6.811}, "sites": [["Sr", "4a", 0, 0, 0], ["Po", "4b", 0.5, 0.5, 0.5]], "relaxed_in": "r²SCAN+rVV10", "starting_structure": "a measured one from the Crystallography Open Database"}, "values": {"electron_mass_mₑ": 0.35, "electron_density_of_states_mass_mₑ": 0.9, "effective_density_of_conduction_states_at_300_K_per_cm3": 2.1e+19, "conduction_bottom_at": "X", "distance_to_the_next_conduction_band_eV": 1.99, "hole_mass_mₑ": 0.59, "hole_density_of_states_mass_mₑ": 1.1, "effective_density_of_valence_states_at_300_K_per_cm3": 3.1e+19, "valence_top_at": "Γ", "distance_to_the_next_valence_band_eV": 0.0}, "ground_state": {"method": "r²SCAN+rVV10", "program": "dft", "energy_above_hull_meV_per_atom": 0, "magnetic_order": "none"}, "notes_on_the_results": {"notes": ["Three bands meet at the valence top."]}, "run_times": {"this_property": ["r²SCAN+rVV10 single point with band energies, 6 runs (2 atoms, 5×5×5 k-mesh): from 4 s (bands at 35 k-points) to 8 s (bands at 320 k-points) on 4 vCPUs (AMD EPYC), summing to 33 s.", "BoltzTraP2, band interpolation and Boltzmann transport (2 atoms, 4 bands, 310 irreducible k-points): 21 s on 4 vCPUs (Intel Xeon).", "Together these used 3.6 vCPU-minutes."]}}